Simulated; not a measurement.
{"formula": "Mg6AlS8", "space_group": "Fm-3m", "property": "relaxed structure and formation energy", "method": {"name": "r²SCAN", "program": "dft", "known_error": "On compounds other than oxides and halides in our tests, it missed measured formation enthalpies by 0.06 eV per atom and volumes by 1.6% on average. Its competing phases and elements may have used any of our builds. Put on one zero, their energies agreed within 0.13 meV per atom in nine of ten, but about one magnetic run in fifty ended in another state."}, "notes": ["A learned potential took the relaxation's first steps, and DFT finished it. No distortion of lower symmetry was looked for, except any that an order of spins or orbitals brings, so the crystal may be unstable against one.", "The hull is built from a list of measured and predicted phases of these elements, in the same method. Most of those were relaxed by a learned potential and then loosely by DFT, which in a few left the potential's cell as it was.", "The states at the Fermi level are averaged over about 0.1 eV.", "A label such as S1 counts that element's sites, in the structure's order.", "The formation energy is relative to hcp Mg, fcc Al and orthorhombic S₈.", "Our list of phases has no other structure of this formula, so none was compared."], "structure": {"cell": {"a": 10.326}, "sites": [["Mg", "24d", 0, 0.25, 0.25], ["Al", "4a", 0, 0, 0], ["S", "8c", 0.25, 0.25, 0.25], ["S", "24e", 0.2362, 0, 0]], "relaxed_in": "r²SCAN", "before_relaxation": {"source": "a calculated one from the Alexandria database", "space_group": "Fm-3m", "cell": {"a": 10.379}, "sites": [["Mg", "24d", 0, 0.25, 0.25], ["Al", "4a", 0, 0, 0], ["S", "8c", 0.25, 0.25, 0.25], ["S", "24e", 0.236, 0, 0]]}}, "values": {"formation_energy_eV_per_atom": -1.47, "energy_above_hull_meV_per_atom": 86, "cohesive_energy_eV_per_atom": 3.97, "band_gap_eV": 0.0, "states_at_fermi_level_per_eV_per_atom": 0.54, "unenhanced_sommerfeld_coefficient_mJ_per_K2_per_mol_of_atoms": 1.26, "density_g_per_cm3": 2.59, "volume_Å3_per_atom": 18.35, "magnetic_order": "none", "dimensions_of_bonding": 3, "is_polar": false, "nearest_neighbours_Å": {"Al–S": 2.44, "Mg–S": 2.58}, "neighbours": {"Mg": "6 S (2 at 2.58 and 4 at 2.59 Å) [MgS₆ octahedron, angles 84 to 96°]", "Al": "6 S at 2.44 Å [AlS₆ octahedron]", "S1": "6 Mg at 2.58 Å", "S2": "1 Al at 2.44 Å and 4 Mg at 2.59 Å"}, "shortest_distances_of_other_pairs_Å": {"Mg–Mg": 3.65, "Mg–Al": 3.65}, "lowest_mixture_of_other_formulas": [{"formula": "MgS", "space_group": "Fm-3m", "share_of_atoms": 0.733, "formation_energy_eV_per_atom": -1.677, "structure_is_from": "the Materials Project"}, {"formula": "MgAl2S4", "space_group": "Pnma", "share_of_atoms": 0.233, "formation_energy_eV_per_atom": -1.401, "structure_is_from": "the Materials Project"}, {"formula": "S", "share_of_atoms": 0.033}], "energy_above_that_mixture_meV_per_atom": 86}, "notes_on_the_results": {"notes": ["Through its 6 S, Mg shares edges with 8 Mg and 2 Al, and corners with 6 Mg (Mg–S–Mg 174 to 180°). Through its 6 S, Al shares edges with 12 Mg.", "No moments survive from a start with parallel spins.", "Its Fermi level lies about 0.2 eV below a gap of about 3.5 eV, with 1 hole between them for every 15 atoms."]}, "run_times": {"relaxation_and_ground_state": ["The learned potential PET-MAD, first guess at the structure, which DFT may not use (15 atoms): 11 s on 4 vCPUs (AMD EPYC).", "r²SCAN single point, 4 runs (15 atoms): from 7 s (6×6×6 k-mesh, light settings) to 12 s (6×6×6 k-mesh, spin-polarised, light settings) on 4 vCPUs (AMD EPYC), summing to 40 s.", "r²SCAN relaxation (15 atoms, 5×5×5 k-mesh, 3 steps): 11 s on 4 vCPUs (AMD EPYC).", "r²SCAN single point with band energies (15 atoms, 6×6×6 k-mesh, bands at 47 k-points): 8 s on 16 vCPUs (AMD EPYC).", "Together these used 6.3 vCPU-minutes."]}}